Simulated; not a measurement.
{"formula": "CuMg14AlO16", "space_group": "Pmmm", "property": "band gap", "method": {"name": "HSE06, without phonons or spin–orbit coupling, but for the values that name the coupling", "program": "dft", "known_error": "In our tests on 80 compounds of Cu or Ag, HSE06 missed the measured gap by 0.35 eV on average, and was usually too narrow."}, "notes": ["Whether the gap is direct is left open, since the calculated cell is nearly 16 copies of a smaller one, whose bands it folds together.", "The remaining notes are on the crystal's structure and ground state.", "r²SCAN binds monovalent Cu in oxides too weakly against divalent Cu and the metal, by about 0.1 eV for each Cu atom in our test against measurement. So it makes Cu₂O unstable against CuO and Cu, though the real one is stable."], "caution": "The crystal's structure or ground state is in some doubt; see the notes after the results.", "values": {"band_gap_eV": 2.65, "gap_type": null, "least_direct_gap_eV": null, "band_gap_with_spin_orbit_eV": 2.64}, "structure": {"cell": {"a": 4.176, "b": 8.404, "c": 8.468}, "sites": [["Cu", "1a", 0, 0, 0], ["Mg", "1e", 0, 0.5, 0], ["Mg", "1g", 0, 0.5, 0.5], ["Mg", "2o", 0.5, 0.2472, 0], ["Mg", "2p", 0.5, 0.2499, 0.5], ["Mg", "2s", 0.5, 0, 0.2447], ["Mg", "2t", 0.5, 0.5, 0.248], ["Mg", "4u", 0, 0.2477, 0.2453], ["Al", "1c", 0, 0, 0.5], ["O", "1b", 0.5, 0, 0], ["O", "1d", 0.5, 0, 0.5], ["O", "1f", 0.5, 0.5, 0], ["O", "1h", 0.5, 0.5, 0.5], ["O", "2m", 0, 0.262, 0], ["O", "2n", 0, 0.237, 0.5], ["O", "2q", 0, 0, 0.2844], ["O", "2r", 0, 0.5, 0.2558], ["O", "4v", 0.5, 0.2486, 0.2507]], "relaxed_in": "r²SCAN", "starting_structure": "a calculated one from the Materials Project"}, "ground_state": {"method": "r²SCAN", "program": "dft", "energy_above_hull_meV_per_atom": 55, "band_gap_eV": 1.24, "magnetic_order": "none"}, "notes_on_the_results": {"notes": ["The gap with spin–orbit coupling is HSE06's, less the 0.01 eV that the coupling takes from the gap in r²SCAN on this structure.", "The remaining notes are on the crystal's structure and ground state.", "Learned potentials relaxed some other structures of this formula and put them higher, and DFT didn't calculate them, so one may still be lower."]}, "run_times": {"this_property": ["HSE06 single point with band energies (32 atoms, 72 k-points, bands at 2 k-points): 60 s on 16 vCPUs (AMD EPYC).", "r²SCAN+SOC single point with band energies (32 atoms, 32 k-points, with a search for the band edges over many further k-points): 28 s on 16 vCPUs (AMD EPYC).", "Together these used 23 vCPU-minutes.", "Of these, the runs added for a study of the band edges with spin–orbit coupling (methods run: r²SCAN+SOC) used 7.5 vCPU-minutes.", "A calculation may also rest on runs that weren't added for it."]}}